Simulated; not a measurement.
{"fragment": "SiH2I", "formula": "SiH2I", "covered_by": "CH3O*, 12 in the cell, or 7.9 a nm²", "face": "TaSi₂(10-12)", "about": "Part of a network of reactions for the thermal atomic layer deposition of TaSi2 on itself. The slab was cut from the crystal at rev-vdW-DF2's lattice (a = 4.800, c = 6.586 Å), and is 7.6 Å thick, with its lowest 52% of atoms held and Si outermost. In rev-vdW-DF2 it had the lowest surface energy of 24 endings of 6 low-index faces that aren't polar, each in its smallest cell, at chemical potentials midway between those of the film's equilibria with its two neighbouring solids. In rev-vdW-DF2's tests of this slab with Cl, CO and an adatom, a finer k-mesh than the energies' moved an energy of adsorption by up to 0.009 eV (0.6%), a wider cell (where the site was the same) by 0.01 eV (0.7%), and more held layers by 0.06 eV (3.8%), where the percentages are of those energies' mean size.", "method": "Plane-wave PAW DFT in our DFT code. rev-vdW-DF2 made the structures and vibrations, from starts that learned potentials proposed, and r²SCAN+rVV10, optB88-vdW and RPBE are single points on those structures. optB88-vdW is close kin to rev-vdW-DF2, so their agreement shows little. RPBE has no dispersion, so it binds large fragments too weakly, to the slab and to each other. A star marks what is adsorbed. Energies are electronic, with no zero-point energy unless they say so. PET-MAD ran with D3 dispersion. The slab is Ta27Si60, with its lowest 45 atoms held, in a cell of 1.53 nm² by 25 Å, with a dipole correction. Its k-mesh is 2×2 shifted for structures and 3×3 shifted for energies, which are extrapolated from a Gaussian smearing of 0.2 eV. Each energy had a search for lower electronic states. rev-vdW-DF2's also tested for a magnet, and the other methods have spin only where it found one. In a bond or a structure the slab's atoms are marked (s) and the layer's (l), and z is from the slab's highest atom under the layer alone. Atoms count as bonded within 1.22 times the sum of their covalent radii plus 0.1 Å, and hollows of different stacking aren't told apart. Wavenumbers are with the slab held still, so by the reduced mass the stretch of a bond to one of its atoms is too low, by up to about half where that atom is much the lighter. The layer is held still too, so the stretch of a heavy atom's bond to one of its light atoms can be several times too low. The layer's copies are spectators, and whatever the equation names is added to them. Every structure has that same count, which stay whole on the slab but are arranged anew, and its energy is taken against the layer alone, as its own search arranged it, which needn't be the lowest way. What is added can squeeze the spectators into the rest of a small cell, which can cost more than on a wide face at this coverage. Only a metal atom that is added, bare or in a complex, may bond to spectators, and not if one of its ligands is their like. Any other bond to one counts as another species, and so as another step. Whether such a layer would form, or last at a process's temperature, isn't tested here.", "the_layer_alone_in_rev-vdW-DF2": {"copies_by_their_bonds": {"O to 1 Si and 1 Ta": 7, "O to 1 Si": 5}, "it_rebuilds_the_face": "It moves atoms of the slab by up to about 1.5 Å."}, "known_errors": ["Against 9 binding energies of H, O and small molecules on Ru, Rh and Ir, derived from measurements, the mean absolute error was 0.33 eV (29% of the mean size) in rev-vdW-DF2, 0.49 (43%) in r²SCAN+rVV10, 0.33 (29%) in optB88-vdW and 0.29 (25%) in RPBE. In rev-vdW-DF2, all of them were too strong. RPBE's error is mostly that of NH₃ and two alkanes, which it binds too weakly or not at all. In rev-vdW-DF2, 7 differences between them of over 0.2 eV (0.61 on average) were 25% off, and 100% had the right sign. So rev-vdW-DF2 missed our pass mark (0.2 eV and 25%, with differences under 50% off and 85% right in sign). Trends between faces are barely tested. No measured case had a halogen, a precursor or a large ligand, or was on Mo or a compound.", "That check is of clean faces. Among spectators only two values were checked, water's binding among O on Ru and CO's barrier to burning among O on Rh (with 0.44 of a layer, against the measured 0.5), and the mean absolute error was 0.18 eV (20% of the mean size) in rev-vdW-DF2, 0.33 (37%) in r²SCAN+rVV10, 0.18 (21%) in optB88-vdW and 0.27 (30%) in RPBE. These are too few for a pass.", "A lower arrangement may exist. A fragment that is no step's reactant has seldom had such a start.", "Of 161 random states and tops on covered faces, a search twice as long from another seed found one lower by over 0.1 eV for 29 (18%), by 1.12 eV at most, and only a higher one for 25. It found one for 1 of the 2 that had none.", "In 14 random cases with no spin in the narrower cells, VASP's r²SCAN+rVV10 gave the saddles' heights over their two ends within 0.008 eV of this program's on average (1.0% of their mean size), and 0.04 eV at worst."], "search": "The learned potential PET-MAD relaxed 118 starts, and then 96 changes to the lowest. Some were set aside, as one of the slab's atoms left its site (12 starts); it broke up (11 starts); it bonded to a spectator (6 starts); a spectator rose out of contact with the slab (3 starts); a spectator broke up (1 start). Another learned potential relaxed the lowest again. DFT relaxed 5 of the proposed structures.", "reaction": "SiH4(g) + HI(g) → SiH2I* + 1.5 H2(g)", "its_energy_eV": {"covered": {"rev-vdW-DF2": -1.12, "r²SCAN+rVV10": -1.35, "optB88-vdW": -1.28, "RPBE": 0.24, "range": "1.59 eV, 159% of their mean size (0.23 eV without RPBE)", "signs": "differ, but only by RPBE's"}, "clean": {"rev-vdW-DF2": -1.77, "r²SCAN+rVV10": -1.87, "optB88-vdW": -1.74, "RPBE": -0.98}}, "rise_from_the_clean_face_eV": {"rev-vdW-DF2": 0.65, "r²SCAN+rVV10": 0.51, "optB88-vdW": 0.46, "RPBE": 1.22, "range": "0.76 eV, 107% of their mean size (0.19 eV without RPBE)", "signs": "agree"}, "in_rev-vdW-DF2": {"bonded": "Si to 1 Ta", "bonded_on_the_clean_face": "Si to 1 Si and 1 Ta; H to 1 Ta", "bonds_to_the_slab_Å": {"Si1–Ta(s)": [2.64]}, "own_bonds_Å": {"Si1–H2": 1.51, "Si1–H3": 1.5, "Si1–I4": 2.62}, "bader_charge_e": -0.55, "bader_charges_e": {"Si1": 1.33, "H2": -0.66, "H3": -0.66, "I4": -0.56}, "work_function_eV": {"the_layer_alone": 3.07, "with_it": 3.77}, "wavenumbers_cm-1": "30 42 63 161 230 287 499 656 724 947 2027 2093", "to_the_nearest_spectators_Å": ["H3–H(l) 2.07", "I4–H(l) 3.00", "I4–H(l) 3.11"], "structure_Å": "Si1 0.00 0.00 0.52; H2 0.29 -1.48 0.56; H3 1.27 0.55 1.10; I4 -1.26 0.00 2.81; Ta(s) -1.01 1.00 -1.71; H(l) 1.88 2.52 1.31; H(l) -2.19 2.34 1.18; H(l) -2.58 -2.43 1.40"}, "notes_on_the_results": {"doubts": ["SiH2I*, with the layer, moves an atom of the slab by about 2.11 Å, so it doesn't simply lie on the face as that was cut."]}, "run_times": ["a search for a fragment's layers with the learned potential PET-MAD (197 atoms): 11,168 s on 16 vCPUs (AMD EPYC).", "anneals by molecular dynamics, and relaxations with a learned potential, and not DFT (147 atoms): 72 s on one shared H100.", "relaxations with a learned potential, and not DFT, 2 runs (147 to 151 atoms): 2 to 4 s each on one shared H100.", "rev-vdW-DF2 relaxation of a slab in our DFT code, 10 runs (147 to 151 atoms): 220 to 552 s each on 16 vCPUs (AMD EPYC).", "rev-vdW-DF2 single point on a slab in our DFT code, with a search for lower electronic states, 4 runs (147 to 151 atoms): 45 to 538 s each on 16 vCPUs (AMD EPYC).", "a search for a fragment's poses with the learned potential PET-MAD (91 atoms): 237 s on 16 vCPUs (AMD EPYC).", "a search for a fragment's poses among spectators with the learned potential PET-MAD (151 atoms): 1,866 s on 16 vCPUs (AMD EPYC).", "r²SCAN+rVV10 single point on a slab in our DFT code, with a search for lower electronic states, 2 runs (147 to 151 atoms): 237 to 442 s each on 16 vCPUs (AMD EPYC, Intel Xeon).", "optB88-vdW single point on a slab in our DFT code, with a search for lower electronic states, 2 runs (147 to 151 atoms): 83 to 154 s each on 16 vCPUs (AMD EPYC).", "RPBE single point on a slab in our DFT code, with a search for lower electronic states, 2 runs (147 to 151 atoms): 90 to 155 s each on 16 vCPUs (AMD EPYC, Intel Xeon).", "rev-vdW-DF2 force constants of an adsorbate by finite differences in our DFT code (151 atoms): 533 s on 16 vCPUs (AMD EPYC)."]}